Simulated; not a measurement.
{"reaction": "Mg(OtBu)2 + H2O → Mg(OH)(OtBu) + tBuOH", "what": "Exchange of OtBu in bis(tert-butoxo)magnesium with H2O, in the gas", "ligands": {"OtBu": "tert-butoxo", "OH": "hydroxo"}, "about": "Each species is calculated as one uncharged molecule in vacuum, in its lowest form found, whatever its form in a real solid, liquid or vapour. Molecules are chosen to fill series, and some have never been made.", "series": ["Exchange of OtBu in M(OtBu)2 with H2O, in the gas", "Exchange of X in MgX2 with H2O, in the gas"], "method": {"program": "The DFT code, in Gaussian basis sets, with all electrons and scalar relativity (X2C).", "structures": "Shapes, conformers and spins were searched with the learned potential OrbMol-v2. The lowest few of each spin were then relaxed in PBE0-D3(BJ), which also gave the harmonic vibrations. That used x2c-TZVPPall on C and H, and the energies' basis on other atoms.", "energies": "Single points on those structures, each with a search for lower electronic states, in x2c-TZVPPall (quadruple zeta from K on) with added diffuse functions, and with no counterpoise correction. Open shells are unrestricted, and so is a singlet where that lowers it. Each species has the spin that is lowest in ωB97M-V, which is the main method. ωB97M(2) is a double hybrid.", "CCSD(T)": "On restricted Hartree–Fock orbitals, in x2c-TZVPPall, plus MP2's change on going to x2c-QZVPPall with added diffuse functions. Hf to Hg instead have cc-pwCVTZ-PP and cc-pwCVQZ-PP, with core potentials. The valence is correlated, with any shells just under it, and the rest is frozen. It isn't extrapolated to a complete basis.", "thermal_terms": "An ideal gas at 1 bar, of rigid rotors with PBE0-D3(BJ)'s unscaled harmonic vibrations. The entropy of modes under about 100 cm⁻¹ is damped by Grimme's formula. Only one conformer counts, so entropies and free energies of floppy molecules are rough. All the methods share these terms, and the spin–orbit shift.", "charges_and_bond_orders": "Intrinsic charges and spin populations come from the DFT code's own form of intrinsic atomic orbitals, and bond orders are Wiberg–Mayer indices in similar orbitals.", "spin_orbit_coupling": "Only degenerate radicals' first-order lowering is counted, from their PBE0 orbitals, or for a free atom from the DFT code's built-in PBE atom."}, "check_against_measurements": "This reaction counts as unchecked, as the check had too few cases like it. On 30 measured exchange enthalpies (nearly all the mean, per ligand, of replacing all of a centre's halides, methyls or hydrides with HF or water), ωB97M-V is off by a mean of 5 kJ/mol (11%), and passes the marks that were set beforehand.", "check_of_the_search": "Of 139 random reactions that were searched again, with 2.5 times the effort and other random starts, 0 of 263 species and 2 of 32 saddles came out over 4 kJ/mol lower. The largest fall in a barrier was 41 kJ/mol (13%). The reaction enthalpies moved by a mean of 0.1 kJ/mol (0.04%). That leaves out 1 whose repeat hadn't ended.", "products_less_reactants": {"enthalpy_at_298_K_kJ_per_mol": {"ωB97M-V": 0.2, "PBE0-D3(BJ)": 2.3, "r²SCAN-D4": 1.2, "ωB97M(2)": 1.7, "CCSD(T)": 5.5}, "agreement": "The 5 values leave its sign open, as at least one is within 4 kJ/mol of zero. They span 5 kJ/mol.", "its_parts_kJ_per_mol": {"ωB97M-V electronic energy": 0.6, "spin–orbit shift": 0.0, "PBE0-D3(BJ) zero-point energy": 2.3, "heating to 298 K": -2.7}, "PBE0-D3(BJ)_entropy_at_298_K_J_per_mol_K": 31, "ωB97M-V_Gibbs_energy_at_1_bar_kJ_per_mol": {"298 K": -9, "500 K": -17, "700 K": -27}, "D3(BJ)_dispersion's_part_of_PBE0's_value_kJ_per_mol": 3.5}, "barrier": {"path": "One step, in the reactant's spin, in which one molecule of the co-reactant binds to the centre, and passes a hydrogen to the leaving ligand's donor atom. No other mechanism was searched, and one may be faster. Any complex of the two reactants isn't calculated here. Where a Lewis acid meets a base such as NH3 or H2O, the barrier from their complex can be higher by 100 kJ/mol or more.", "search": "It's the lowest found in 40 tries with the learned potential OrbMol-v2, refined in PBE0-D3(BJ). Only the potential's own saddle, which lies close by, was followed downhill to both sides.", "check_against_measurements": "This kind of step is unchecked, as the check had no such case. A check on 9 measured activation energies (of β-hydride elimination from alkyls of B, Al and Ga, and of the decay of SiH4, Si2H6 and GeH4) missed its marks, as only 5 gave a saddle in PBE0. With ωB97M-V added for such saddles, 9 of the same cases give one, and ωB97M-V is off by a mean of 10 kJ/mol (6.3%), and most on Si2H6, whose saddle lies under its products. Its changes between like molecules are 83% off, and too few are clear for a verdict.", "notes": ["The saddle lies below the separate reactants, which first bind to each other.", "In enthalpy the saddle lies below the separate products, so parting those takes more than this barrier."], "from_the_separate_reactants_to_the_saddle_without_tunnelling": {"enthalpy_at_298_K_kJ_per_mol": {"ωB97M-V": -81.2, "PBE0-D3(BJ)": -89.9, "r²SCAN-D4": -94.1, "ωB97M(2)": -79.9, "CCSD(T)": -79.5}, "agreement": "The 5 values agree on its sign. They span 15 kJ/mol, or 18% of ωB97M-V's.", "its_parts_kJ_per_mol": {"ωB97M-V electronic energy": -74.9, "spin–orbit shift": 0.0, "PBE0-D3(BJ) zero-point energy": -0.9, "heating to 298 K": -5.4}, "PBE0-D3(BJ)_entropy_at_298_K_J_per_mol_K": -140, "ωB97M-V_Gibbs_energy_at_1_bar_kJ_per_mol": {"298 K": -40, "500 K": -10, "700 K": 18}, "D3(BJ)_dispersion's_part_of_PBE0's_value_kJ_per_mol": -9.6}, "saddle_in_PBE0-D3(BJ)": {"imaginary_wavenumber_cm⁻¹": 804, "breaking": [{"bond": "O–H", "length_Å": 1.184, "order": 0.45}, {"bond": "Mg–O", "length_Å": 1.935, "order": 0.18}], "forming": [{"bond": "O–H", "length_Å": 1.249, "order": 0.4}, {"bond": "Mg–O", "length_Å": 1.963, "order": 0.17}], "moving_hydrogen's_intrinsic_charge_e": 0.36, "centre's_intrinsic_charge_e": 1.71, "atoms_Å": "Mg 0.000 0.000 0.000; C 2.453 -2.977 1.288; C 1.568 -1.898 1.909; C 0.403 -2.553 2.649; C 2.389 -1.061 2.888; O 1.079 -1.081 0.904; H 3.278 -2.512 0.746; H 2.867 -3.647 2.045; H 1.872 -3.571 0.580; H -0.197 -3.142 1.951; H 0.745 -3.213 3.449; H -0.237 -1.784 3.090; H 1.761 -0.285 3.332; H 3.212 -0.575 2.360; H 2.806 -1.670 3.694; C -3.568 2.364 -0.108; C -2.809 1.269 0.627; C -3.471 -0.085 0.393; C -2.743 1.573 2.116; O -1.484 1.235 0.136; H -3.070 3.325 0.035; H -3.604 2.150 -1.178; H -4.593 2.446 0.257; H -3.481 -0.325 -0.672; H -4.502 -0.093 0.753; H -2.927 -0.871 0.923; H -2.176 0.799 2.637; H -3.742 1.617 2.554; H -2.248 2.531 2.282; O -0.431 0.611 -1.815; H -1.185 1.144 -1.074; H -0.024 1.152 -2.486"}}, "rates": {"method": "Transition-state theory for this one path, with no tunnelling or recrossing, for a free precursor molecule in 100 Pa of the co-reactant. It's capped where the step or its reverse would outrun the collisions of hard spheres 5 Å across. Where the two bind by over about 90 kJ/mol, most of the precursor can be held as their complex, and reacts more slowly than this. It's the forward rate alone, in the high-pressure limit, so a small molecule at a reactor's pressure can be far slower, and a surface far faster. The rates aren't checked against measurements, and an error of 10 kJ/mol changes one 8-fold at 300 °C. The methods share their entropies, whose error can be tenfold too, and isn't in the spread.", "200 °C": "In every method it's at the cap that the reactants' meeting sets, 10^7.0 per s, so the energies don't limit it.", "300 °C": "In every method it's at the cap that the reactants' meeting sets, 10^6.9 per s, so the energies don't limit it.", "400 °C": "In every method it's at the cap that the reactants' meeting sets, 10^6.9 per s, so the energies don't limit it."}, "species": [{"species": "Mg(OtBu)2", "name": "bis(tert-butoxo)magnesium", "formula": "C8H18MgO2", "spin": "singlet", "starts_relaxed": {"by the learned potential": 32, "by DFT, until clearly higher": 1}, "in_PBE0-D3(BJ)": {"bonds_to_the_centre": [{"ligand": "OtBu", "count": 2, "distances_Å": {"Mg–O": 1.758}, "bond_order": 0.31, "relaxed_force_constant_N_per_m": 364, "ligand's_intrinsic_charge_e": -0.88}], "angles_degrees": {"O–Mg–O": [180]}, "centre's_charge_e": {"intrinsic": 1.75, "Bader": 1.77}, "dipole_moment_D": 0.01, "highest_filled_level_eV": -7.09, "orbital_gap_eV": 6.02, "zero_point_energy_kJ_per_mol": 657.4, "entropy_at_298_K_J_per_mol_K": 514, "strongest_harmonic_infrared_bands_[cm⁻¹,km/mol]": [[137, 113], [1138, 190], [1274, 759], [3038, 131], [3124, 380]], "atoms_Å": "Mg 0.000 0.000 0.000; C 3.040 -2.390 -0.689; C 2.469 -1.847 0.619; C 2.009 -3.004 1.501; C 3.535 -1.033 1.349; O 1.385 -1.029 0.337; H 3.358 -1.564 -1.329; H 3.900 -3.041 -0.514; H 2.277 -2.962 -1.220; H 1.237 -3.581 0.987; H 2.834 -3.676 1.748; H 1.588 -2.619 2.432; H 3.126 -0.633 2.279; H 3.857 -0.196 0.726; H 4.410 -1.640 1.591; C -2.466 2.240 -2.073; C -2.480 1.839 -0.601; C -3.762 1.072 -0.287; C -2.398 3.087 0.275; O -1.387 1.026 -0.339; H -1.544 2.777 -2.305; H -2.511 1.349 -2.703; H -3.312 2.883 -2.325; H -3.818 0.172 -0.902; H -4.651 1.677 -0.479; H -3.770 0.772 0.763; H -2.395 2.803 1.329; H -3.242 3.758 0.101; H -1.475 3.631 0.063"}}, {"species": "H2O", "name": "water", "formula": "H2O", "smiles": "O", "spin": "singlet"}, {"species": "Mg(OH)(OtBu)", "name": "(tert-butoxo)(hydroxo)magnesium", "formula": "C4H10MgO2", "spin": "singlet", "starts_relaxed": {"by the learned potential": 32, "by DFT, until clearly higher": 1}, "in_PBE0-D3(BJ)": {"bonds_to_the_centre": [{"ligand": "OH", "count": 1, "distances_Å": {"Mg–O": 1.774}, "bond_order": 0.33, "relaxed_force_constant_N_per_m": 204, "ligand's_intrinsic_charge_e": -0.87}, {"ligand": "OtBu", "count": 1, "distances_Å": {"Mg–O": 1.759}, "bond_order": 0.31, "relaxed_force_constant_N_per_m": 363, "ligand's_intrinsic_charge_e": -0.88}], "angles_degrees": {"O–Mg–O": [177]}, "centre's_charge_e": {"intrinsic": 1.75, "Bader": 1.76}, "dipole_moment_D": 0.77, "highest_filled_level_eV": -7.15, "orbital_gap_eV": 6.02, "zero_point_energy_kJ_per_mol": 360.1, "entropy_at_298_K_J_per_mol_K": 411, "strongest_harmonic_infrared_bands_[cm⁻¹,km/mol]": [[148, 85], [206, 128], [1120, 122], [1280, 316], [3124, 187]], "atoms_Å": "Mg 0.000 0.000 0.000; O -1.459 0.878 -0.497; H -2.057 1.131 -1.187; C 3.258 -0.604 2.075; C 2.560 -1.495 1.050; C 2.139 -2.806 1.710; C 3.507 -1.783 -0.112; O 1.434 -0.844 0.569; H 2.580 -0.385 2.902; H 4.154 -1.080 2.480; H 3.549 0.341 1.610; H 1.452 -2.605 2.534; H 2.998 -3.354 2.103; H 1.628 -3.442 0.983; H 4.411 -2.298 0.222; H 3.007 -2.410 -0.853; H 3.801 -0.849 -0.594"}}, {"species": "tBuOH", "name": "tert-butanol", "formula": "C4H10O", "smiles": "CC(C)(C)O", "spin": "singlet"}], "run_times": ["search over shapes, conformers and spins, with the learned potential OrbMol-v2, 4 runs (3 to 29 atoms): 13 to 85 s each on 4 vCPUs (AMD EPYC).", "PBE0-D3(BJ) relaxations and vibrations, in the DFT code (29 atoms): 123 s on 16 vCPUs (AMD EPYC).", "single points in four functionals, with PBE0's charges and bond orders, in the DFT code, 2 runs (29 to 32 atoms): 102 to 129 s each on 16 vCPUs (AMD EPYC).", "PBE0-D3(BJ) relaxations and vibrations, in the DFT code, 2 runs (3 to 15 atoms): 7 to 30 s each on 4 vCPUs (AMD EPYC).", "single points in four functionals, with PBE0's charges and bond orders, in the DFT code, 2 runs (3 to 15 atoms): 13 to 38 s each on 4 vCPUs (AMD EPYC).", "PBE0-D3(BJ) relaxations and vibrations, in the DFT code (17 atoms): 88 s on 8 vCPUs (AMD EPYC).", "single points in four functionals, with PBE0's charges and bond orders, in the DFT code (17 atoms): 75 s on 8 vCPUs (AMD EPYC).", "CCSD(T) in a triple-zeta basis, and MP2 in a quadruple-zeta one, in the DFT code, 2 runs (29 to 32 atoms): 37 to 45 s each on one H200.", "CCSD(T) in a triple-zeta basis, and MP2 in a quadruple-zeta one, in the DFT code (3 atoms): 3 s on 4 vCPUs (AMD EPYC).", "CCSD(T) in a triple-zeta basis, and MP2 in a quadruple-zeta one, in the DFT code, 2 runs (15 to 17 atoms): 28 to 213 s each on 16 vCPUs (AMD EPYC).", "search for the saddle point, with the learned potential OrbMol-v2 (32 atoms): 680 s on 4 vCPUs (AMD EPYC).", "PBE0-D3(BJ) saddle search and vibrations, in the DFT code (32 atoms): 136 s on 16 vCPUs (AMD EPYC)."]}